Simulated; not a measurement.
{"formula": "MoO3", "space_group": "Cmcm", "property": "dielectric response", "method": {"name": "r²SCAN perturbation theory for the field, and r²SCAN+rVV10 finite displacements for the vibrations, at 0 K", "program": "dft"}, "notes": ["In our tests on crystals that have gaps under 1.5 eV and no Pb or Bi, the electronic permittivity was up to 40% off.", "The indices and the reflectance, at normal incidence, hold well below the gap and above the vibrations, and the polarisability is by Clausius and Mossotti's relation. A single permittivity is a mean over directions, and the single index and the reflectance follow from the mean electronic permittivity. The principal indices are listed lowest first, and the birefringence is their spread.", "Tensors have x along a and y in the plane of a and b, and a Born tensor is that of the atom at its site's listed position, with a row for each direction of the field. An element's sites are numbered in the structure's order.", "The listed frequencies are harmonic, at Γ and transverse, with each degenerate set given once, and a negative one is imaginary. Stability away from Γ wasn't calculated."], "caution": "The crystal's structure or ground state is in some doubt; see the notes after the results.", "structure": {"cell": {"a": 3.744, "b": 14.083, "c": 3.725}, "sites": [["Mo", "4c", 0, 0.1058, 0.25], ["O", "4c", 0, 0.2239, 0.25], ["O", "4c", 0, 0.5847, 0.25], ["O", "4c", 0, 0.931, 0.25]], "relaxed_in": "r²SCAN+rVV10", "starting_structure": "a calculated one from the Materials Project"}, "values": {"static_permittivity": null, "electronic_permittivity": 7.3, "ionic_permittivity": null, "refractive_index": 2.7, "principal_refractive_indices": [2.014, 2.797, 3.167], "birefringence": 1.153, "reflectance_below_the_gap": 0.211, "electronic_polarisability_Å3_per_formula_unit": 7.94, "static_permittivity_tensor": null, "electronic_permittivity_tensor": [[10.0, 0, 0], [0, 4.06, 0], [0, 0, 7.83]], "born_charges_e": [{"site": "Mo", "mean": 8.92, "tensor": [[12.48, 0, 0], [0, 4.68, 0], [0, 0, 9.62]]}, {"site": "O1", "mean": -1.25, "tensor": [[-0.87, 0, 0], [0, -2.33, 0], [0, 0, -0.54]]}, {"site": "O2", "mean": -4.05, "tensor": [[-9.48, 0, 0], [0, -0.76, 0], [0, 0, -1.9]]}, {"site": "O3", "mean": -3.63, "tensor": [[-2.12, 0, 0], [0, -1.58, 0], [0, 0, -7.18]]}], "infrared_active_frequencies_cm-1": [-292, -178, 219, 268, 319, 385, 533, 544, 1011], "permittivity_that_each_adds": null, "other_optical_frequencies_cm-1": [-244, -125, 131, 138, 142, 292, 297, 320, 456, 514, 607, 1059], "highest_polar_longitudinal_frequency_cm-1": 1071}, "measured": ["Measured on MoO3 (Pnma): electronic permittivity 5 (300 K, average over directions).", "Measured on MoO3 (Pnma): electronic permittivity 5.31.", "Measured on MoO3 (Pnma): highest zone-centre phonon 996 cm⁻¹ (298 K, b_u Mo-O stretch, infrared).", "Measured on MoO3 (orthorhombic alpha, Pnma): highest zone-centre phonon 994 cm⁻¹ (powder, micro-Raman).", "Measured on MoO3 (Pnma): highest zone-centre phonon 1004 cm⁻¹ (298 K, b_u Mo-O1 stretch, infrared spectroscopy).", "Measured on MoO3 (Pnma): refractive index 2.3."], "ground_state": {"method": "r²SCAN+rVV10", "program": "dft", "energy_above_hull_meV_per_atom": 47, "magnetic_order": "none"}, "notes_on_the_results": {"notes": ["Light that passes straight through the layers has indices of 2.797 and 3.167, which differ by 0.370.", "The static permittivity is too unsure to count as a result. A vibration at Γ is imaginary, at 292i cm⁻¹, so in r²SCAN+rVV10 the crystal would distort, unless zero-point motion or heat holds it. The ions' response holds only at a minimum. Moving the atoms along the vibration at 292i cm⁻¹ would lower the space group to Ama2. From the electrons and the real vibrations alone, the static permittivity would be 16.5 along a, 6.49 along b and 18.0 along c, with a mean of 13.7.", "The lowest optical vibration's kinetic energy is 70% O and 30% Mo, and the highest one's 85% O and 15% Mo.", "By site, the lowest vibration's kinetic energy is 35% O3, 31% O2 and 30% Mo.", "The structure's symmetry forbids piezoelectricity.", "The remaining notes are on the crystal's structure and ground state.", "The crystal lies 47 meV per atom above another structure of this formula, in space group P2_1/c.", "In r²SCAN+rVV10, a gap as narrow as this crystal's is often half the real one, or less."], "on_the_method": {"known_error": "In our tests against measurements, in r²SCAN, electronic permittivities over 5, in transition metals' compounds, were typically 16% too high (12 crystals)."}}, "run_times": {"this_property": ["r²SCAN+rVV10 finite-difference Γ-point phonons with their ground state (8 atoms, 280 k-points): 77 s on 16 vCPUs (AMD EPYC).", "r²SCAN DFPT permittivity and Born charges with their ground state (8 atoms, 280 k-points, 1,568-point k-mesh for the field's response in a reduced basis): 6.0 min on 16 vCPUs (Intel Xeon).", "Together these used 1.9 vCPU-hours."]}}